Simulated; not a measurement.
{"formula": "Ba3Dy2P4S16", "space_group": "Pbcn", "property": "relaxed structure and ground state", "method": {"name": "LDA", "program": "our DFT code", "in_general": "The crystal is relaxed with density functional theory in our DFT code, a plane-wave PAW code, using LDA, the local density approximation, with spin. DFT starts from a learned potential's guess (PET-MAD or PET-OMat) where that lies near the starting structure, and from the starting structure too where the guess goes far. A few collinear magnetic orders are tried wherever a moment survives, and the relaxation keeps the starting symmetry unless such an order lowers it. All this is at 0 K, for perfectly ordered crystals, without zero-point energy, spin–orbit coupling, a Hubbard U or long-range dispersion forces.", "caveats": ["Holding 4f in the core can leave false steps in formation energy against La and Lu, which keep it in the valence. We haven't measured them in LDA. A frozen 4f shell overstates the lanthanides' contraction. In our r²SCAN tests against measured cells, insulators' volumes were typically 2% too large with Pr or Nd and 1 to 2% too small with Dy to Tm, against 0.5% too large with Y, La or Lu.", "Its PAW files were made for PBE, and in tests two programs' LDA formation energies typically differed by 0.01 eV per atom, and by 0.02 in oxides.", "Our PAW files hold the 4f electrons of Dy in the core, as those of a trivalent ion, so its 4f moments and levels are left out unless a method treats that shell by name."]}, "notes": ["Dy is calculated as trivalent, with its 4f electrons held in the core, so their moment and levels are left out. Its PAW file is pslibrary's, regenerated by Quantum ESPRESSO 7.5's atomic code with an added f projector that was set by agreement with VASP.", "Holding 4f in the core can leave false steps in formation energy against La and Lu, which keep it in the valence. We haven't measured them in LDA. A frozen 4f shell overstates the lanthanides' contraction. In our r²SCAN tests against measured cells, insulators' volumes were typically 2% too large with Pr or Nd and 1 to 2% too small with Dy to Tm, against 0.5% too large with Y, La or Lu."], "structure": {"cell": {"a": 18.621, "b": 10.042, "c": 12.338}, "sites": [["Ba", "4c", 0, 0.1204, 0.25], ["Ba", "8d", 0.2283, 0.2156, 0.614], ["Dy", "8d", 0.0743, 0.3713, 0.8873], ["P", "8d", 0.1036, 0.4948, 0.1392], ["P", "8d", 0.131, 0.0563, 0.9529], ["S", "8d", 0.0142, 0.3856, 0.0983], ["S", "8d", 0.0296, 0.1172, 0.9142], ["S", "8d", 0.0688, 0.3154, 0.6686], ["S", "8d", 0.1464, 0.0644, 0.1182], ["S", "8d", 0.1506, 0.1268, 0.3941], ["S", "8d", 0.1538, 0.4318, 0.273], ["S", "8d", 0.1716, 0.4948, 0.5119], ["S", "8d", 0.1946, 0.2055, 0.8879]], "relaxed_in": "LDA", "starting_structure": "a measured one from the Crystallography Open Database", "before_relaxation": {"space_group": "Pbcn", "cell": {"a": 19.112, "b": 10.265, "c": 12.602}, "sites": [["Ba", "4c", 0, 0.1194, 0.25], ["Ba", "8d", 0.2277, 0.2107, 0.6114], ["Dy", "8d", 0.0734, 0.3718, 0.887], ["P", "8d", 0.1025, 0.495, 0.1398], ["P", "8d", 0.1312, 0.0615, 0.9513], ["S", "8d", 0.0157, 0.3867, 0.0996], ["S", "8d", 0.0315, 0.1185, 0.9146], ["S", "8d", 0.0692, 0.3189, 0.6683], ["S", "8d", 0.1469, 0.0691, 0.1131], ["S", "8d", 0.1502, 0.1175, 0.3944], ["S", "8d", 0.1525, 0.433, 0.2695], ["S", "8d", 0.1681, 0.4938, 0.514], ["S", "8d", 0.1925, 0.207, 0.8854]]}}, "values": {"volume_Å3_per_atom": 23.07, "density_g_per_cm3": 3.96, "formation_energy_eV_per_atom": -1.248, "band_gap_eV": 2.17, "least_direct_gap_eV": 2.18, "magnetic_order_without_4f_moments": "none"}, "measured": ["The calculation began from the structure of COD 4000670 (Klawitter et al., Chemistry of Materials, 2005, doi:10.1021/cm051860n)."], "notes_on_the_results": {"notes": ["Relaxed Ba₃Dy₂P₄S₁₆: space group Pbcn, 100 atoms in the primitive cell, 23.07 Å³ per atom, 3.96 g/cm³", "Neighbours: Ba1 has 8 S at 3.18 to 3.32 Å. Ba2 has 9 S at 3.16 to 3.44 Å. Dy has 8 S at 2.70 to 2.95 Å. P1 and P2 have 4 S at 2.00 to 2.07 Å. S1 and S3 have 1 P at 2.04 to 2.06 Å, 2 Dy at 2.76 to 2.95 Å and 1 Ba at 3.21 to 3.27 Å. S2 and S6 have 1 P at 2.00 to 2.04 Å, 1 Dy at 2.70 to 2.84 Å and 1 Ba at 3.18 to 3.29 Å. S4 has 1 P at 2.06 Å and 3 Ba (1 at 3.20, 1 at 3.21 and 1 at 3.22 Å). S5 has 1 P at 2.01 Å and 2 Ba at 3.20 and 3.32 Å. S7 and S8 have 1 P at 2.02 to 2.07 Å, 1 Dy at 2.73 to 2.79 Å and 2 Ba at 3.16 to 3.44 Å. The shortest Ba–P distance is 3.73 Å.", "Formation energy: −1.248 eV per atom, from bcc Ba (space group Im-3m), hcp Dy (space group P6_3/mmc), black P (space group Cmce; measured enthalpies usually start from red P or else from white P, which lies higher) and orthorhombic S₈ (space group Fddd).", "Magnetism: no moments survive from a start with parallel spins. Dy's 4f moment is left out, since its 4f electrons are held in the core.", "Band gap (LDA): 2.17 eV, indirect, from Γ to a point near k = (0.08, 0.17, 0.19). At their nearest, the two edges' k-points lie 0.15 Å⁻¹ apart. The least direct gap is 2.18 eV, at a point near k = (0, 0, 0.17). Here k is in the reciprocal axes of the conventional cell."]}, "run_times": {"this_calculation": ["The learned potential PET-OMat, first guess at the structure, which DFT may not use (100 atoms): 16 s on 4 vCPUs (AMD EPYC).", "Our DFT code, LDA single point, 2 runs (100 atoms): 87 s (4 k-points, spin-polarised) and 97 s (16 k-points) on 16 vCPUs.", "Our DFT code, LDA relaxation (100 atoms, 4 k-points, 9 steps): 5.7 min on 16 vCPUs (Intel Xeon).", "Our DFT code, LDA single point with band energies, 2 runs (100 atoms, 4 k-points): 3.4 min (bands at 20 k-points) and 16 min (bands at 37 k-points) on 16 vCPUs (Intel Xeon).", "Together these used 7.5 vCPU-hours."]}}